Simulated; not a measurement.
{"formula": "NbMnP", "space_group": "P-62m", "property": "plasma frequency and Fermi velocity", "method": {"name": "r²SCAN", "program": "The DFT code and BoltzTraP2 26.3.1", "known_error": "In our tests on 28 metals, its plasma frequencies missed the measured ones by 13% in the median and were mostly too high, most of all in the magnets Fe and FeSn, at 1.7 and 2.6 times the measured."}, "notes": ["BoltzTraP2 interpolated the bands from 1924 irreducible k-points. The sums over the Fermi surface are at 300 K, without spin–orbit coupling, averaged over magnetic domains. The plasma frequency is Drude's, unscreened. All electrons are taken to have one mean free path λ, which isn't calculated. Correlations that make electrons heavier are left out.", "These are the figures of the magnetic order that is given, and can change much with that order.", "The remaining notes are on the crystal's structure and ground state.", "r²SCAN can give a metal moments that are too large, or that the real one lacks, and can choose the wrong order."], "caution": "The crystal's structure or ground state is in some doubt; see the notes after the results.", "structure": {"cell": {"a": 6.362, "c": 3.493}, "sites": [["Nb", "3f", 0.409, 0, 0], ["Mn", "3g", 0.75, 0, 0.5], ["P", "1a", 0, 0, 0], ["P", "2d", "1/3", "2/3", 0.5]], "relaxed_in": "r²SCAN", "starting_structure": "a calculated one from the Open Quantum Materials Database"}, "values": {"plasma_frequency_eV": 2.44, "rms_fermi_velocity_1e5_m_per_s": 2.66, "resistivity_times_mean_free_path_1e-16_ohm_m2": 23.6, "lowest_plasma_frequency_eV": 2.21, "highest_plasma_frequency_eV": 2.84, "resistivity_times_mean_free_path_along_best_axis_1e-16_ohm_m2": 17.6, "resistivity_times_mean_free_path_along_worst_axis_1e-16_ohm_m2": 28.4, "spin_polarisation_of_current_percent": 9}, "ground_state": {"method": "r²SCAN", "program": "dft", "energy_above_hull_meV_per_atom": 24, "magnetic_order": "ferrimagnetic"}, "notes_on_the_results": {"notes": ["The plasma frequency is 2.21 eV in the ab plane and 2.84 along c, with a root mean square of 2.44.", "The resistivity times λ is 28.4 × 10⁻¹⁶ Ω m² in the ab plane and 17.6 along c, with a harmonic mean of 23.6.", "The mean plasma frequency is 1.80 eV for the majority spin and 1.65 eV for the minority spin, which add in squares. In these sums the two spins have 0.27 and 0.17 states per eV and atom, with root-mean-square velocities of 2.51 and 2.88 × 10⁵ m/s. With one relaxation time, the current's spin polarisation is 9%, in favour of the majority spin.", "The remaining notes are on the crystal's structure and ground state.", "The crystal lies 24 meV per atom above another structure of this formula, one from the Materials Project in space group Pnma.", "A non-collinear magnetic order, of which none was calculated, is likely to be lower.", "In its magnetic order, a distortion strains the crystal by up to 0.2% and shifts atoms by up to 0.03 Å, which is averaged out in the structure that is given."]}, "run_times": {"this_property": ["r²SCAN single point with band energies, 9 runs (9 atoms, 896 k-points, spin-polarised): from 46 s (bands at 320 k-points) to 96 s (bands at 642 k-points) on 16 vCPUs (Intel Xeon), summing to 9.6 min.", "BoltzTraP2, band interpolation and Boltzmann transport, 4 runs (9 atoms, 10 bands): from 4 s (112 irreducible k-points) to 22 s (1,924 irreducible k-points) on 4 vCPUs (Intel Xeon), summing to 36 s.", "Together these used 2.6 vCPU-hours."]}}